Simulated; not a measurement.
{"formula": "Nb2MoTe6", "space_group": "C2/m", "property": "Bader charges", "method": {"name": "r²SCAN+rVV10, with Bader's analysis of the density", "program": "our DFT code", "known_error": "In our tests on over 100 crystals, our DFT code's and VASP's mean charges of an element differed by 0.01 e in the median, and by about 0.3 e at most, in perchlorates, where our DFT code's match a calculation with all the electrons."}, "notes": ["Sites are numbered by element in the order of the structure's list, and are given only where an element's atoms differ by 0.05 e or more.", "A Bader charge is not an oxidation state: in a salt it's usually smaller, and in an alloy it also counts how the atoms share the space.", "Our own script averages the atoms' charges, and gives any maximum of the density on a bond between two like atoms of a non-metal or metalloid to those atoms.", "Electrons between the atoms, as in an electride, count as an atom's unless the density has a maximum there.", "The values leave out spin–orbit coupling."], "values": {"mean_charges_e": {"Nb": 1.22, "Mo": 0.52, "Te": -0.49}, "charges_of_unlike_sites_e": {"Te1": -0.5, "Te2": -0.54, "Te3": -0.45}, "mean_basin_volumes_Å3": {"Nb": 14.9, "Mo": 16.9, "Te": 32.6}}, "structure": {"cell": {"a": 17.654, "b": 3.636, "c": 8.128, "beta": 111.76}, "sites": [["Nb", "4i", 0.3572, 0, 0.7248], ["Mo", "2a", 0, 0, 0], ["Te", "4i", 0.167, 0, 0.0491], ["Te", "4i", 0.1779, 0, 0.5618], ["Te", "4i", 0.489, 0, 0.252]], "relaxed_in": "r²SCAN+rVV10", "starting_structure": "a calculated one from the Alexandria database"}, "ground_state": {"method": "r²SCAN+rVV10", "program": "our DFT code", "energy_above_hull_meV_per_atom": 33, "magnetic_order": "none"}, "run_times": {"this_property": ["Our DFT code, r²SCAN+rVV10 single point with Bader charges (9 atoms, 405 k-points): 19 s on 16 vCPUs (AMD EPYC)."]}}